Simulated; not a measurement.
{"formula": "ErBO3", "space_group": "C2/c", "property": "electric field gradients and quadrupole couplings", "method": {"name": "r²SCAN", "program": "our DFT code", "known_error": "In our tests on 74 crystals, 83 quadrupole couplings of various elements lay typically 10% from the measured ones, and within 25% four times in five, though small ones can be far off."}, "notes": ["The gradients are for atoms at rest. Vzz is the tensor's principal value of largest size. A coupling is the size of eQVzz/h, for the isotope's tabulated quadrupole moment Q (Stone, IAEA, INDC(NDS)-0833, 2021). A site's number counts its element's sites in the structure's order.", "Any hyperfine field from the 4f moments of Er is left out.", "The remaining notes are on the crystal's structure and ground state.", "Er is calculated as trivalent, with its 4f electrons held in the core, so their moment and levels are left out. Its PAW file is pslibrary's, regenerated with an added f projector that was set by agreement with VASP.", "The gap in r²SCAN is usually too narrow, but the 4f levels that are left out, above all Pr's and Tb's, can really lie inside a wide gap, and make the real one narrower still."], "caution": "Some of these results are doubtful; see the notes after them.", "structure": {"cell": {"a": 11.207, "b": 6.481, "c": 9.479, "beta": 112.79}, "sites": [["Er", "4c", 0.25, 0.25, 0], ["Er", "8f", 0.0855, 0.2442, 0.4994], ["B", "4e", 0, 0.8254, 0.25], ["B", "8f", 0.1205, 0.4617, 0.2467], ["O", "4e", 0, 0.3638, 0.25], ["O", "8f", 0.0487, 0.0651, 0.8929], ["O", "8f", 0.1091, 0.3078, 0.7481], ["O", "8f", 0.1256, 0.4078, 0.1011], ["O", "8f", 0.2235, 0.4066, 0.3892]], "relaxed_in": "r²SCAN", "starting_structure": "a measured one from the Crystallography Open Database"}, "values": {"sites": {"Er1": {"Vzz_1e21_V_per_m2": null}, "Er2": {"Vzz_1e21_V_per_m2": null}, "B1": {"Vzz_1e21_V_per_m2": -0.8, "asymmetry": 0.94, "Vzz_axis": "at 30° to its shortest bond (to O)", "isotope": "11B", "quadrupole_coupling_size_MHz": 0.789, "highest_NQR_line_MHz": 0.449}, "B2": {"Vzz_1e21_V_per_m2": -0.78, "asymmetry": 0.89, "Vzz_axis": "at 27° to its shortest bond (to O)", "isotope": "11B", "quadrupole_coupling_size_MHz": 0.769, "highest_NQR_line_MHz": 0.432}, "O1": {"Vzz_1e21_V_per_m2": 7.48, "asymmetry": 0.34, "isotope": "17O", "quadrupole_coupling_size_MHz": 4.63, "highest_NQR_line_MHz": 1.36}, "O2": {"Vzz_1e21_V_per_m2": 5.14, "asymmetry": 0.18, "isotope": "17O", "quadrupole_coupling_size_MHz": 3.18, "highest_NQR_line_MHz": 0.949}, "O3": {"Vzz_1e21_V_per_m2": 7.47, "asymmetry": 0.35, "isotope": "17O", "quadrupole_coupling_size_MHz": 4.62, "highest_NQR_line_MHz": 1.35}, "O4": {"Vzz_1e21_V_per_m2": 5.61, "asymmetry": 0.09, "isotope": "17O", "quadrupole_coupling_size_MHz": 3.47, "highest_NQR_line_MHz": 1.04}, "O5": {"Vzz_1e21_V_per_m2": 5.29, "asymmetry": 0.17, "isotope": "17O", "quadrupole_coupling_size_MHz": 3.28, "highest_NQR_line_MHz": 0.977}}}, "ground_state": {"method": "r²SCAN", "program": "our DFT code", "energy_above_hull_meV_per_atom": 0, "magnetic_order_without_4f_moments": "none"}, "notes_on_the_results": {"notes": ["In 10²¹ V/m², Vzz comes out as −14.8 (asymmetry 0.82) at Er1 and +8.72 (asymmetry 0.03) at Er2. That isn't given as a value, since the 4f electrons are frozen as a round shell, which leaves out their own gradient.", "By Löwdin's projections, B1's p orbital along the axis of Vzz holds 0.64 electrons, and the two across it 0.59 each on average; B2's p orbital along the axis of Vzz holds 0.64 electrons, and the two across it 0.58 each on average. These counts move charge from anions to cations, so they compare only between sites with like neighbours, and to about 0.03 electron. In our tests an imbalance of under 0.2 electron followed the gradient poorly.", "Where the asymmetry is near 1, Vzz's sign and axis say little."]}, "run_times": {"this_property": ["Our DFT code, r²SCAN single point with electric field gradients (30 atoms, 144 k-points): 16 s on 16 vCPUs (AMD EPYC).", "Our DFT code, r²SCAN single point (30 atoms, 144 k-points): 30 s on 16 vCPUs (AMD EPYC).", "Together these used 12 vCPU-minutes."]}}